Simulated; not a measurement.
{"formula": "MgGeO3", "space_group": "P2_1/m", "property": "spin–orbit splittings at the band edges", "method": {"name": "r²SCAN with spin–orbit coupling", "program": "dft", "known_error": "In our tests on 11 semiconductors with no atom heavier than tellurium, r²SCAN's split-off energies were typically 5% under the measured ones (in Carrier and Wei, arXiv:cond-mat/0403409), while its gaps are usually too narrow, and its spin splittings have had only one test against measurement (Sakano et al., arXiv:1205.3005)."}, "notes": ["The bands, and so the gap, were made self-consistent with spin–orbit coupling, with no atom moved.", "The crystal has an inversion, which with time reversal keeps every level twofold, so no band's spins are split.", "Coordinates of k are in the reciprocal axes of the conventional cell.", "The remaining notes are on the crystal's structure and ground state.", "The gap in r²SCAN+rVV10 is typically 20 to 30% too narrow, by our tests."], "caution": "The crystal's structure or ground state is in some doubt; see the notes after the results.", "structure": {"cell": {"a": 5.544, "b": 2.977, "c": 7.28, "beta": 99.1}, "sites": [["Mg", "2e", 0.1882, 0.25, 0.1385], ["Ge", "2e", 0.2827, 0.25, 0.6997], ["O", "2e", 0.0713, 0.25, 0.8556], ["O", "2e", 0.5788, 0.25, 0.8145], ["O", "2e", 0.7678, 0.25, 0.4361]], "relaxed_in": "r²SCAN+rVV10", "starting_structure": "a calculated one from the Alexandria database"}, "values": {"r²SCAN_gap_without_the_coupling_eV": 3.91, "r²SCAN_gap_with_the_coupling_eV": 3.91, "valence_top_at": "near k = (0, 0.39, 0.5)", "conduction_bottom_at": "Γ", "valence_spin_splitting_meV": 0, "valence_spin_splitting_coefficient_α_eV_Å": 0, "conduction_spin_splitting_meV": 0, "conduction_spin_splitting_coefficient_α_eV_Å": 0}, "measured": ["Measured on MgGeO3 (Pbca): optical gap 5.68 eV (polycrystal, 295 K, diffuse reflectance)."], "ground_state": {"method": "r²SCAN+rVV10", "program": "dft", "energy_above_hull_meV_per_atom": 68, "magnetic_order": "none"}, "notes_on_the_results": {"notes": ["Without the coupling, neither edge is a threefold level that lies clear of the other bands, so no split-off energy is given.", "The remaining notes are on the crystal's structure and ground state.", "Another structure of this formula, a measured one (COD 9003753) in space group R-3, lies 68 meV per atom below the crystal."]}, "run_times": {"this_property": ["r²SCAN single point, 2 runs (10 atoms): 8 s (84 k-points) and 14 s (320 k-points) on 4 vCPUs (AMD EPYC).", "r²SCAN single point with band energies, 2 runs (10 atoms, 84 k-points): 8 s (bands at 13 k-points) and 16 s (bands at 153 k-points) on 4 vCPUs (AMD EPYC).", "r²SCAN+SOC single point with band energies (10 atoms, 84 k-points, with a search for the band edges over many further k-points): 8 s on 16 vCPUs (AMD EPYC).", "Together these used 5.2 vCPU-minutes."]}}